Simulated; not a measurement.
{"formula": "SrZn2Sn2", "space_group": "P2_1/m", "property": "Bader charges", "method": {"name": "r²SCAN, with Bader's analysis of the density", "program": "our DFT code", "known_error": "In our tests on over 100 crystals, our DFT code's and VASP's mean charges of an element differed by 0.01 e in the median, and by about 0.3 e at most, in perchlorates, where our DFT code's match a calculation with all the electrons."}, "notes": ["Sites are numbered by element in the order of the structure's list, and are given only where an element's atoms differ by 0.05 e or more.", "A Bader charge is not an oxidation state: in a salt it's usually smaller, and in an alloy it also counts how the atoms share the space.", "Our own script averages the atoms' charges, and gives any maximum of the density on a bond between two like atoms of a non-metal or metalloid to those atoms.", "Electrons between the atoms, as in an electride, count as an atom's unless the density has a maximum there.", "The values leave out spin–orbit coupling."], "structure": {"cell": {"a": 4.684, "b": 4.595, "c": 11.296, "beta": 90.91}, "sites": [["Sr", "2e", 0.2346, 0.25, 0.2456], ["Zn", "2e", 0.2487, 0.25, 0.6377], ["Zn", "2e", 0.7874, 0.25, 0.9987], ["Sn", "2e", 0.2872, 0.25, 0.8698], ["Sn", "2e", 0.7458, 0.25, 0.5016]], "relaxed_in": "r²SCAN", "starting_structure": "a calculated one from the Materials Project"}, "values": {"mean_charges_e": {"Sr": 1.41, "Zn": -0.13, "Sn": -0.58}, "charges_of_unlike_sites_e": {"Zn1": -0.2, "Zn2": -0.05, "Sn1": -0.74, "Sn2": -0.42}, "mean_basin_volumes_Å3": {"Sr": 20.7, "Zn": 19.6, "Sn": 30.9}}, "ground_state": {"method": "r²SCAN", "program": "our DFT code", "energy_above_hull_meV_per_atom": 0, "magnetic_order": "none"}, "run_times": {"this_property": ["Our DFT code, r²SCAN single point with Bader charges (10 atoms, 384 k-points): 9 s on 16 vCPUs (AMD EPYC)."]}}